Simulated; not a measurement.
{"kind": "a ferroelectric domain wall in a random alloy", "material": "Zn₀.₈₃₃Mg₀.₁₆₇O", "phase": "wurtzite (P6₃mc), whose non-polar parent has flat hexagonal layers. That phase is assumed, and needn't be the stable one, nor switch in practice", "condition": "on its own relaxed lattice", "wall": "180° wall on (21-30), an IDB* with a kink every 2½ cells, whose step moves those kinks", "method": "Plane-wave PAW DFT at 0 K, with no applied field and no zero-point energy, in the DFT code, whose builds are named with the runs below. The main method is r²SCAN+rVV10, on whose forces the structures were relaxed. The periodic cell has 216 sites and two walls, and is 29 Å long. It holds one random arrangement (number 2), with the guests spread evenly over the planes, and its lattice is the single domain's, relaxed in the host's shape. The wall's energy is the mean of four walls, from two cells in which the domains have changed places, so that the alloy's local preference for either domain cancels. One wall was then put at four places, 1.1 Å apart, which climbing elastic bands join. The learned potential PET-MAD proposed starts and steps. It relaxed 6 shaken copies of each single domain, 11 of each place of the wall and several starting paths for each band, and DFT tried the lowest. A copy of a single domain in which a row had reversed wasn't counted, though in a rich alloy one can be lower. The values in r²SCAN, PBEsol, LDA and HSE06 are single points on the main method's structures, stretched as each one's lattice of the pure host is, which tend to agree better than separate relaxations would. In a rich alloy the pure host's stretch leaves the other methods under stress. The DFT code's energies are on a shifted 2×2×1 k-mesh, at a cutoff of 540 eV (510 in HSE06). Its search for lower electronic states was on for each of those points, which were closed shells, without spin. Each step reverses only two columns, so its barrier goes by the few cations in those, and no mean is given.", "numerical_checks": "One arrangement in a small cell is only a sample. Along one series of AlScN the wall's energy strayed from a smooth trend by up to about 20%. Barriers hold only for the cell that is named, since in AlN eight lone defects' effects on one changed by 100% of their mean size, on average, in a cell of twice the area.", "series": ["The 180° wall on (21-30), an IDB* with a kink every 2½ cells, whose step moves those kinks, in ZnO alloyed with Mg, in arrangement 2, changing the share of its Zn that is replaced", "The 180° wall on (21-30), an IDB* with a kink every 2½ cells, whose step moves those kinks, in ZnO with about 17% of its Zn replaced, in arrangement 2, changing the guests"], "lab_check": "No measured barrier or binding energy was found, nor any directly measured wall energy, so those are unchecked. The main method met five of six marks on walls' structure and gap, which were set beforehand. At GaN's (10-10) wall one domain's Ga layers lie 7.5 pm along c from the other's N layers, against a measured 8 ± 1 (7% less), and the wall expands by 4.7 pm, against 0 ± 4, which is the miss (1.7% of the planes' spacing; Labat et al., doi:10.1021/acsnano.5b03857). That plane is lower than (11-20), as is seen. The gap there is unchanged within 0.4%, where luminescence suggests a fall of 0.55% (arXiv:1607.04036). That met its mark only barely, so small changes of a gap shouldn't be trusted. In GaN with 31% Sc, the steps between facing columns are 2% larger for the metals, and 15% smaller for N, than those imaged in a film that its authors modelled at that share (arXiv:2312.08645).", "wall_energy_mJ_per_m2": {"r²SCAN+rVV10": 200, "r²SCAN": 182, "PBEsol": 178, "LDA": 205, "HSE06": 160}, "agreement": "The methods agree on the sign of the wall's energy, and span 22% of the largest value.", "frame": "The wall lies in the xy plane, with the domain A above it and B below, and a step moves it upwards, so that B grows. From the non-polar parent, A's cations are shifted against its anions towards +x, and B's towards −x, and at a 90° wall both towards +z as well. A row is a line of atoms along x.", "steps": [{"band": 1, "cations_in_the_rows_that_reverse": {"Zn": 3, "Mg": 1}, "barrier_upwards_and_downwards_eV": {"r²SCAN+rVV10": [0.464, 0.467], "r²SCAN": [0.461, 0.464], "PBEsol": [0.451, 0.453], "LDA": [0.49, 0.491], "HSE06": [0.46, 0.463]}}, {"band": 2, "cations_in_the_rows_that_reverse": {"Mg": 1, "Zn": 3}, "barrier_upwards_and_downwards_eV": {"r²SCAN+rVV10": [0.481, 0.467], "r²SCAN": [0.477, 0.463], "PBEsol": [0.466, 0.457], "LDA": [0.503, 0.499], "HSE06": [0.474, 0.461]}}, {"band": 3, "cations_in_the_rows_that_reverse": {"Zn": 4}, "barrier_upwards_and_downwards_eV": {"r²SCAN+rVV10": [0.454, 0.477], "r²SCAN": [0.451, 0.473], "PBEsol": [0.454, 0.467], "LDA": [0.501, 0.503], "HSE06": [0.451, 0.469]}}], "in_r²SCAN+rVV10": {"lattice_Å": {"a": 3.232, "c": 5.179}, "shift_between_the_domains_as_a_share_of_the_pure_host's": 0.984, "wall's_area_in_the_cell_Å2": 88.6, "pure_host's_wall_energy_mJ_per_m2": 209, "bonds_and_charges": {"about": "An ion's neighbours are the counter-ions within 1.27 times the mean of its three shortest bonds.", "in_a_single_domain": {"Zn": {"ions_by_number_of_neighbours": {"4": 90}, "shortest_mean_longest_bond_Å": [1.959, 1.969, 1.981], "least_and_most_Bader_charge": [1.27, 1.29]}, "O": {"least_and_most_Bader_charge": [-1.6, -1.29]}, "Mg": {"ions_by_number_of_neighbours": {"4": 18}, "shortest_mean_longest_bond_Å": [1.951, 1.959, 1.97], "least_and_most_Bader_charge": [1.73, 1.74]}}, "within_2.9_Å_of_the_walls": {"Zn": {"ions_by_number_of_neighbours": {"4": 40}, "shortest_mean_longest_bond_Å": [1.927, 1.968, 2.041], "least_and_most_Bader_charge": [1.28, 1.29]}, "O": {"least_and_most_Bader_charge": [-1.5, -1.29]}, "Mg": {"ions_by_number_of_neighbours": {"4": 8}, "shortest_mean_longest_bond_Å": [1.932, 1.955, 1.994], "least_and_most_Bader_charge": [1.74, 1.74]}}}}, "gap_on_the_k-mesh,_which_misses_Γ,_in_a_single_domain_and_with_the_walls_eV": {"r²SCAN+rVV10": [2.39, 2.41], "HSE06": [3.63, 3.65]}, "structure_in_r²SCAN+rVV10": {"about": "The atoms within 2.9 Å of the plane where the domains were joined, in Å.", "cell": [[10.357, 0.0, 0.0], [0.0, 8.55, 0.0], [0.007, 3.044, 28.709]], "atoms": ["Mg -0.335 2.445 -2.859", "O 2.847 2.449 -2.865", "Zn 4.827 2.443 -2.852", "O 8.061 2.447 -2.869", "Zn 2.238 4.289 -2.501", "O 0.263 4.274 -2.503", "Zn 7.418 4.262 -2.493", "O 5.446 4.279 -2.520", "Zn -0.336 7.948 -1.777", "O 2.859 7.938 -1.796", "Zn 4.835 7.960 -1.794", "O 8.043 7.933 -1.792", "Zn 2.262 1.209 -1.483", "O 0.231 1.230 -1.460", "Zn 7.468 1.218 -1.485", "O 5.444 1.226 -1.464", "Zn -0.305 4.929 -0.750", "O 2.843 4.898 -0.754", "Zn 4.873 4.893 -0.768", "O 8.019 4.900 -0.750", "Mg 2.288 6.713 -0.389", "O 0.295 6.729 -0.388", "Zn 7.438 6.710 -0.402", "O 5.400 6.725 -0.382", "Mg 0.296 1.834 0.396", "O 2.290 1.821 0.395", "Zn 5.501 1.846 0.395", "O 7.542 1.826 0.386", "Zn 2.891 3.623 0.735", "O -0.255 3.657 0.750", "Zn 8.075 3.656 0.773", "O 4.922 3.651 0.746", "Zn 0.314 7.338 1.490", "O 2.347 7.333 1.464", "Zn 5.472 7.344 1.490", "O 7.498 7.324 1.462", "Zn 2.925 0.611 1.789", "O -0.276 0.612 1.803", "Zn 8.104 0.590 1.802", "O 4.901 0.626 1.793", "Zn 0.358 4.274 2.497", "O 2.335 4.275 2.499", "Mg 5.506 4.281 2.484", "O 7.469 4.267 2.516", "Zn 2.928 6.118 2.863", "O -0.278 6.098 2.865", "Zn 8.103 6.095 2.851", "O 4.904 6.099 2.868"]}, "run_times": ["r²SCAN+rVV10 relaxation of the unit cell, with starts or steps proposed by the learned potential PET-MAD, and its Berry phases (4 atoms): 22 s on 8 vCPUs (AMD EPYC).", "r²SCAN+rVV10 relaxations and elastic bands of a clean wall in the DFT code, with starts or steps proposed by the learned potential PET-MAD (108 atoms): 1,025 s on 8 vCPUs (AMD EPYC).", "r²SCAN+rVV10 single points, with a search for lower electronic states (108 atoms): 145 s on 8 vCPUs (AMD EPYC).", "r²SCAN+rVV10 relaxations of the alloy's two single domains, in the DFT code, with starts or steps proposed by the learned potential PET-MAD (216 atoms): 354 s on 16 vCPUs (Intel Xeon 6975P-C).", "r²SCAN+rVV10 relaxations of the alloy with the wall at one place, in the DFT code, with starts or steps proposed by the learned potential PET-MAD, 5 runs (216 atoms): 182 to 328 s each on 16 vCPUs (Intel Xeon).", "r²SCAN+rVV10 elastic bands of one step of the wall, in the DFT code, with starts or steps proposed by the learned potential PET-MAD, 3 runs (216 atoms): 1,344 to 2,264 s each on 16 vCPUs (Intel Xeon).", "r²SCAN+rVV10 single points, with a search for lower electronic states (216 atoms): 1,218 s on 16 vCPUs (Intel Xeon).", "r²SCAN relaxation of the unit cell, with starts or steps proposed by the learned potential PET-MAD, and its Berry phases (4 atoms): 23 s on 8 vCPUs (AMD EPYC).", "r²SCAN single points, with a search for lower electronic states (216 atoms): 643 s on 16 vCPUs (Intel Xeon).", "PBEsol relaxation of the unit cell, with starts or steps proposed by the learned potential PET-MAD, and its Berry phases (4 atoms): 19 s on 8 vCPUs (AMD EPYC).", "PBEsol single points, with a search for lower electronic states (216 atoms): 491 s on 16 vCPUs (AMD EPYC).", "LDA relaxation of the unit cell, with starts or steps proposed by the learned potential PET-MAD, and its Berry phases (4 atoms): 22 s on 8 vCPUs (AMD EPYC).", "LDA single points, with a search for lower electronic states (216 atoms): 900 s on 16 vCPUs (Intel Xeon).", "HSE06 relaxation of the unit cell, with starts or steps proposed by the learned potential PET-MAD (4 atoms): 25 s on 8 vCPUs (AMD EPYC).", "HSE06 single points, with a search for lower electronic states (216 atoms): 234 s on one H100."]}